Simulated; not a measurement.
{"molecule": "WH4", "what": "The cross section and rate for the ionisation of tungsten tetrahydride by electrons, with its polarisability, in the gas", "formula": "H4W", "about": "Each species is calculated as one molecule in vacuum, in its lowest form found. Molecules are chosen to fill series, and some have never been made.", "series": ["The ions of MH4, in the gas", "The ions of WX4, in the gas", "The ions of WHₙ, in the gas", "The ions of WH₄₋ₙFₙ, in the gas", "The ions of WH₄₋ₙClₙ, in the gas"], "method": {"structure": "The lowest form found of the neutral, a triplet, from starts that the learned potential OrbMol-v2 proposed. It was relaxed in ωB97X-D3(BJ), in PySCF.", "cross_section": "The binary-encounter-Bethe (BEB) model of Kim and Rudd (Phys. Rev. A 50, 3954), a formula with no fitted constant, on the binding and kinetic energies of Hartree–Fock orbitals from PySCF 2.15.1. Those are in def2-TZVP. The level with the largest share (100%) of the orbital that ωB97X-D3(BJ)'s ion lacks is moved to ωB97M-V's vertical ionisation energy, as is any that lies above that, and the others keep Hartree–Fock's energies, which are often too deep. The rates depend strongly on those levels, so they're rougher than the peak. It's the total over all the ions that a collision gives, but leaves out excitation followed by autoionisation. Orbitals of like energies are listed together. Atoms beyond Ne have that basis uncontracted, and SBKJC core potentials, after Huo and Kim (Chem. Phys. Lett. 319, 576). Ionisation from those cores is left out.", "on_G₀W₀'s_levels": "The same sum, on ωB97X-D3(BJ)'s orbitals in that basis, with their binding energies from PySCF's G₀W₀ (density-fitted, by analytic continuation), and with no level moved. Each estimates a band of the photoelectron spectrum, without spin–orbit coupling, though beyond about 20 eV a real band often breaks up into satellites. Levels that DFT puts deeper than 40 eV only keep DFT's energies, and are marked so. A level's make-up is Löwdin's, in the free atoms' orbitals. Each spin has levels of its own, which only roughly stand for the ion's multiplets.", "dipole_and_polarisability": "ωB97M-V without its VV10 term, in PySCF, with all electrons in x2c-TZVPPall and diffuse functions. The polarisability is the electronic part alone, from the dipole in small static fields."}, "checks_against_measurements": ["On 1 measured peak cross section of a transition metal's compound, BEB on Hartree–Fock's levels is off by 0.30 Å² (2.0%), but that is too few to judge. BEB on G₀W₀'s levels is off by 9.7%.", "The rates, and the cross sections away from the peak, aren't checked.", "On 23 measured first photoelectron bands of transition metals' compounds (mostly closed shells), G₀W₀ is off by a mean of 0.25 eV (2.6%) and at most 0.7 eV, which passes the limit of 5% that was set beforehand. Their deeper levels aren't checked.", "On 16 measured polarisabilities (of hydrides, halides, three metallocenes and OsO4), ωB97M-V is off by a mean of 0.31 Å³ (3.6%), which passes the limit of 6% that was set beforehand, as do its trends. It had no case like this one, so this counts as unchecked."], "vertical_ionisation_energy_eV": {"ωB97M-V": 8.93, "PBE0-D3(BJ)": 8.95, "r²SCAN-D4": 9.02, "B2GP-PLYP-D3(BJ)": 8.9, "CCSD(T)": 8.89}, "Hartree–Fock_orbitals_[binding_eV,kinetic_eV,electrons]": [[11.1, 45.5, 2, "moved to the ionisation energy"], [12.5, 21.8, 3], [12.7, 24.9, 3], [13.8, 14.1, 2], [52.3, 50.5, 3], [55.9, 49.4, 3], [93.2, 37.0, 1], [95.6, 36.3, 1]], "BEB_cross_section_Å²": {"10 eV": 0.147, "12 eV": 0.429, "15 eV": 1.54, "20 eV": 3.57, "30 eV": 5.87, "50 eV": 7.24, "70 eV": 7.34, "100 eV": 6.94, "200 eV": 5.33, "500 eV": 3.06, "1000 eV": 1.84}, "its_peak": {"eV": 64, "Å²": 7.36}, "BEB_rate_coefficient_for_Maxwellian_electrons_m³_per_s": {"kT = 2 eV": {"value": 2.8e-16, "with_the_methods'_highest_and_lowest_ionisation_energies": [2.7e-16, 2.8e-16]}, "kT = 3 eV": {"value": 2.1e-15, "with_the_methods'_highest_and_lowest_ionisation_energies": [2e-15, 2.1e-15]}, "kT = 5 eV": {"value": 1.3e-14, "with_the_methods'_highest_and_lowest_ionisation_energies": [1.2e-14, 1.3e-14]}, "kT = 10 eV": {"value": 6e-14, "with_the_methods'_highest_and_lowest_ionisation_energies": [6e-14, 6e-14]}}, "on_G₀W₀'s_levels": {"G₀W₀_levels_[binding_eV,kinetic_eV,electrons,make-up]": [[8.9, 43.4, 2, "99% W 5d"], [11.7, 23.9, 3, "62% H 1s, 35% W 5d"], [12.0, 25.5, 3, "57% H 1s, 40% W 5d"], [12.9, 14.0, 1, "60% H 1s, 38% W 6s"], [13.3, 14.3, 1, "57% H 1s, 40% W 6s"], [48.0, 50.2, 3, "98% W 5p", "DFT's"], [49.6, 49.8, 3, "98% W 5p", "DFT's"], [84.6, 37.2, 2, "97% W 5s", "DFT's"]], "BEB_cross_section_Å²": {"10 eV": 0.16, "12 eV": 0.511, "15 eV": 2.0, "20 eV": 4.16, "30 eV": 6.53, "50 eV": 7.87, "70 eV": 7.95, "100 eV": 7.49, "200 eV": 5.71, "500 eV": 3.27, "1000 eV": 1.96}, "its_peak": {"eV": 62, "Å²": 7.99}, "BEB_rate_coefficient_for_Maxwellian_electrons_m³_per_s": {"kT = 2 eV": 3.4e-16, "kT = 3 eV": 2.5e-15, "kT = 5 eV": 1.5e-14, "kT = 10 eV": 6.8e-14}, "agreement": "Its first level, at 8.89 eV, is 1% below ωB97M-V's vertical ionisation energy without its spin–orbit shift. Its peak is 9% above that on Hartree–Fock's levels, and its rate at kT = 3 eV is 22% above theirs."}, "in_ωB97M-V": {"dipole_moment_D": 0.0, "mean_polarisability_Å³": 7.2}, "atoms_in_ωB97X-D3(BJ)_Å": "W 0.000 0.000 0.000; H 0.320 -1.565 -0.603; H -1.670 0.158 0.314; H 0.474 1.163 -1.156; H 0.876 0.243 1.444", "run_times": ["ωB97X-D3(BJ) relaxations of a neutral species, with its vibrations, and its single points in four functionals and with spin–orbit coupling, and its ions at that structure, its Hartree–Fock orbitals and its dipole in small fields, in PySCF (5 atoms): 365 s on 4 vCPUs (AMD EPYC).", "ωB97X-D3(BJ) single points of a neutral and its cation, with the neutral's Hartree–Fock orbitals and G0W0 levels, in PySCF (5 atoms): 12 s on 4 vCPUs (Intel Xeon)."]}